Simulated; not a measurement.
{"formula": "ZrRh4Al3", "space_group": "R-3m", "property": "plasma frequency and Fermi velocity", "method": {"name": "r²SCAN", "program": "The DFT code and BoltzTraP2 26.3.1", "known_error": "In our tests on 28 metals, its plasma frequencies missed the measured ones by 13% in the median and were mostly too high, most of all in the magnets Fe and FeSn, at 1.7 and 2.6 times the measured."}, "notes": ["BoltzTraP2 interpolated the bands from 1248 irreducible k-points. The sums over the Fermi surface are at 300 K, without spin–orbit coupling. The plasma frequency is Drude's, unscreened. All electrons are taken to have one mean free path λ, which isn't calculated. Correlations that make electrons heavier are left out."], "values": {"plasma_frequency_eV": 3.75, "rms_fermi_velocity_1e5_m_per_s": 4.3, "resistivity_times_mean_free_path_1e-16_ohm_m2": 16.8, "lowest_plasma_frequency_eV": 3.18, "highest_plasma_frequency_eV": 4.01, "resistivity_times_mean_free_path_along_best_axis_1e-16_ohm_m2": 14.5, "resistivity_times_mean_free_path_along_worst_axis_1e-16_ohm_m2": 24.7}, "structure": {"cell": {"a": 4.323, "c": 21.383}, "sites": [["Zr", "3a", 0, 0, 0], ["Rh", "6c", 0, 0, 0.1274], ["Rh", "6c", 0, 0, 0.381], ["Al", "3b", 0, 0, 0.5], ["Al", "6c", 0, 0, 0.247]], "relaxed_in": "r²SCAN", "starting_structure": "a calculated one from the Alexandria database"}, "ground_state": {"method": "r²SCAN", "program": "dft", "energy_above_hull_meV_per_atom": 38, "magnetic_order": "none"}, "notes_on_the_results": {"notes": ["The plasma frequency is 4.01 eV in the ab plane and 3.18 along c, with a root mean square of 3.75. On their own k-mesh, these sums have 0.42 states per eV and atom at the Fermi level.", "The resistivity times λ is 14.5 × 10⁻¹⁶ Ω m² in the ab plane and 24.7 along c, with a harmonic mean of 16.8."]}, "run_times": {"this_property": ["r²SCAN single point with band energies (8 atoms, 500 k-points, bands at 88 k-points): 13 s on 4 vCPUs (AMD EPYC).", "r²SCAN single point with band energies, 6 runs (8 atoms, 500 k-points): from 7 s (bands at 208 k-points) to 13 s (bands at 1,248 k-points) on 16 vCPUs, summing to 55 s.", "BoltzTraP2, band interpolation and Boltzmann transport, 4 runs (8 atoms, 4 bands): from 4 s (208 irreducible k-points) to 10 s (1,248 irreducible k-points) on 4 vCPUs (AMD EPYC), summing to 25 s.", "Together these used 17 vCPU-minutes."]}}